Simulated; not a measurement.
{"formula": "Li4Al3Ge3O12Br", "space_group": "P-43n", "property": "elastic stiffness", "method": {"name": "r²SCAN, from the stresses under strains of about 1% with the atoms relaxed, at 0 K", "program": "dft", "known_error": "In our tests of r²SCAN on semiconductors and insulators without moments, the bulk modulus was typically 6% from the measured one (167 crystals), and the shear modulus 4%, mostly too high (57)."}, "notes": ["The constants are the independent ones, in Voigt's notation.", "The first three moduli are a polycrystal's, as Hill's means of Reuss's and Voigt's bounds, and they give the sound speeds and the Debye temperature. The hydrostatic bulk modulus is a single crystal's, in the limit of zero pressure. The minimum conductivity is Cahill's estimate of what vibrations alone would carry in the same solid fully disordered, at high temperature, and isn't the crystal's.", "An elastically stable crystal can still have unstable vibrations.", "The remaining notes are on the crystal's structure and ground state.", "The gap in r²SCAN is typically 20 to 30% too narrow, by our tests."], "structure": {"cell": {"a": 8.645}, "sites": [["Li", "8e", 0.1791, 0.1791, 0.1791], ["Al", "6c", 0.25, 0.5, 0], ["Ge", "6d", 0.25, 0, 0.5], ["O", "24i", 0.0971, 0.3621, 0.6384], ["Br", "2a", 0, 0, 0]], "relaxed_in": "r²SCAN", "starting_structure": "a calculated one from the Materials Project"}, "values": {"bulk_modulus_GPa": 55.6, "shear_modulus_GPa": 30.1, "young_modulus_GPa": 76.6, "poisson_ratio": 0.27, "elastically_stable": true, "elastic_constants_GPa": {"C11": 81.6, "C12": 42.6, "C44": 40.4}, "density_g_per_cm3": 3.08, "hydrostatic_bulk_modulus_GPa": 55.6, "bulk_modulus_bounds_GPa": [55.6, 55.6], "shear_modulus_bounds_GPa": [28.2, 32.0], "universal_anisotropy_index": 0.67, "bulk_over_shear_modulus": 1.85, "young_moduli_along_x_y_z_GPa": [52.4, 52.4, 52.4], "linear_compressibilities_along_x_y_z_per_TPa": [6.0, 6.0, 6.0], "longitudinal_sound_speed_km_per_s": 5.58, "transverse_sound_speed_km_per_s": 3.13, "mean_sound_speed_km_per_s": 3.48, "debye_temperature_K": 430, "minimum_lattice_thermal_conductivity_W_per_m_K": 1.1}, "ground_state": {"method": "r²SCAN", "program": "dft", "energy_above_hull_meV_per_atom": 2, "magnetic_order": "none"}, "run_times": {"this_property": ["r²SCAN relaxation in a fixed cell for the elastic constants, 3 runs (46 atoms, 32 k-points): from 12 s (1 step) to 48 s (5 steps) on 16 vCPUs (AMD EPYC), summing to 1.8 min."]}}